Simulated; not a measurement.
{"formula": "Sc3Zr", "space_group": "Pmmn", "property": "magnetic ground state among collinear orders", "method": {"name": "r²SCAN", "program": "dft", "known_error": "On metals with no moment on V to Ni or in an f shell in our tests, it told rightly whether a magnet has a net moment or is an antiferromagnet in 4 of 7, gave moments to 7 of 18 that have no magnetic order, and made weak magnets' moments several times too large. Its competing phases and elements may have used any of our builds. Put on one zero, their energies agreed within 0.13 meV per atom in nine of ten, but about one magnetic run in fifty ended in another state."}, "notes": ["The moments are spins alone, and a site's is that within a sphere whose radius is about 0.4 of its atom's shortest bond.", "A label such as Sc1 counts that element's sites, in the structure's order.", "r²SCAN can give a metal moments that are too large, or that the real one lacks, and can choose the wrong order."], "caution": "Some of these results are doubtful; see the notes after them.", "values": {"magnetic_order": "ferromagnetic", "kind_of_order_is_decided_in_this_method": true, "net_moment_μB_per_formula_unit": 1.05, "magnetisation_T": 0.13, "site_moments_μB": {"Sc1": 0.07, "Sc2": 0.1, "Zr": 0.38}, "spin_polarisation_at_fermi_level_percent": -43, "list_of_orders": [{"order": "parallel spins", "energy_meV_per_magnetic_atom": 0}, {"order": "spins opposed in half of the Zr–Zr pairs at 4.58 Å, half at 5.68 Å and all at 5.72 Å", "energy_meV_per_magnetic_atom": 6.0}, {"order": "spins opposed in half of the Zr–Zr pairs at 4.58 Å, half at 5.68 Å and none at 5.72 Å", "energy_meV_per_magnetic_atom": 7.1}, {"order": "spins opposed in none of the Zr–Zr pairs at 4.58 Å, all at 5.68 Å and all at 5.72 Å", "energy_meV_per_magnetic_atom": 8.1}, {"order": "spins opposed in all of the Zr–Zr pairs at 4.58 Å, none at 5.68 Å and all at 5.72 Å", "energy_meV_per_magnetic_atom": 8.1}]}, "structure": {"origin_choice": 2, "cell": {"a": 5.164, "b": 6.578, "c": 5.717}, "sites": [["Sc", "2a", 0.25, 0.25, 0.1618], ["Sc", "4e", 0.25, 0.5005, 0.6664], ["Zr", "2b", 0.25, 0.75, 0.1644]], "relaxed_in": "r²SCAN", "starting_structure": "a calculated one from the Open Quantum Materials Database"}, "ground_state": {"method": "r²SCAN", "program": "dft", "energy_above_hull_meV_per_atom": 29}, "notes_on_the_results": {"notes": ["By their coarse meshes of k-points, the list's energies can be several meV off.", "The polarisation is averaged over about 0.1 eV, and is negative since it favours the minority spin.", "This is the lowest state found from 11 collinear starts. The list's distances and energies, per Zr, are from rougher runs with fewer k-points, on the structure relaxed from parallel spins. With the two compared states relaxed and with the full k-points, the best other state lies 5.5 meV per Zr higher. The list leaves out further states, from +18.0 up."]}}